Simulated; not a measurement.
{"formula": "AgCo(SeO4)2", "space_group": "C2/m", "property": "orbital make-up of the electronic states", "method": {"name": "r²SCAN+U (U = 2.3 eV on Co), with Löwdin's projections of the states", "program": "our DFT code", "known_error": "In our tests on eleven compounds of Cr to Ni, VASP's U, which acts on other orbitals than our DFT code's, gave the d states 1 to 9 points more of the valence edge, in one made the lowest empty state another band's, and moved the d states' centre up by up to 0.4 eV and the anion's p down by up to 0.6 in the five where those were compared, while another choice of orbitals often changes a share by 10 to 60% of itself."}, "notes": ["Our DFT code projects the states on free atoms' orbitals, made orthogonal by Löwdin's method, and our own script averages over energy, so counts and shares are approximate.", "A shell's centre is the mean energy of the middle 80% of its filled states, over all its element's atoms, and its marks are the means around their 10% and 90% points. Its count includes its share of the bonds, so a formally empty shell has one too.", "What a shell has below the lowest energy that is counted, as in the 2s bands of N, O and F, is left out, so its count can be short.", "Energies are from the valence-band top, and states are counted down to −12 eV. A shell may have gaps between its marks, so its centre is a mean and needn't be a level. Weight in a distant band can pull a mark far out, and the centre too.", "The U lowers the filled states of the shell that it acts on and raises the empty ones, so these figures depend on its size.", "The shares of the highest filled and the lowest empty state are means over any states that are degenerate with them. Those within 0.3 eV can differ, since a flatter band nearby can outweigh that state.", "The rest of the states lies in shells that aren't named, such as most elements' outer s, or in no orbital, as between the atoms. Most metals' empty p shells aren't projected on, so their neighbours' counts and shares take in part of that weight.", "These states are calculated without spin–orbit coupling, which would split Se 4p.", "The remaining notes are on the crystal's structure and ground state.", "r²SCAN+U can choose the wrong magnetic order, or give one to a crystal that really has none."], "caution": "The crystal's structure or ground state is in some doubt; see the notes after the results.", "structure": {"cell": {"a": 8.235, "b": 5.525, "c": 7.002, "beta": 92.13}, "sites": [["Ag", "2a", 0, 0, 0], ["Co", "2c", 0, 0, 0.5], ["Se", "4i", 0.3514, 0, 0.2698], ["O", "4i", 0.2392, 0, 0.4572], ["O", "4i", 0.2542, 0, 0.0595], ["O", "8j", 0.0306, 0.2556, 0.7232]], "relaxed_in": "r²SCAN+U (U = 2.3 eV on Co)", "starting_structure": "a calculated one, made by putting other elements into a structure from the Materials Project or the Crystallography Open Database and relaxing it with the learned potential PET-OMat"}, "values": {"filled_shells": {"Ag 4d": {"electrons_per_atom": 9.4, "centre_eV": -2.51, "lower_mark_eV": -4.5, "upper_mark_eV": -0.7}, "Co 3d": {"electrons_per_atom": 7.1, "centre_eV": -2.47, "lower_mark_eV": -5.2, "upper_mark_eV": -0.3}, "Se 4p": {"electrons_per_atom": 1.4, "centre_eV": -6.19, "lower_mark_eV": -7.1, "upper_mark_eV": -3.0}, "O 2p": {"electrons_per_atom": 4.9, "centre_eV": -3.19, "lower_mark_eV": -7.0, "upper_mark_eV": -0.9}}, "shares_within_0.3_eV_of_the_valence_band_top_percent": {"O 2p": 43, "Co 3d": 38, "Ag 4d": 16, "the rest": 2}, "shares_within_0.3_eV_of_the_conduction_band_bottom_percent": {"Ag 4d": 45, "O 2p": 42, "Co 3d": 5, "Se 4p": 2, "the rest": 6}, "shares_of_the_highest_filled_state_percent": {"Co 3d": 69, "O 2p": 29, "Ag 4d": 2, "the rest": 1}, "shares_of_the_lowest_empty_state_percent": {"Ag 4d": 52, "O 2p": 37, "Se 4p": 3, "the rest": 9}}, "ground_state": {"method": "r²SCAN+U", "program": "our DFT code", "energy_above_hull_meV_per_atom": 4, "magnetic_order": "antiferromagnetic"}, "notes_on_the_results": {"notes": ["The remaining notes are on the crystal's structure and ground state.", "The electrons with a U may settle in several states, and this is the lowest that a search found in this cell.", "The crystal has moments on Ag, which has no U, and in our tests on such compounds the gap in r²SCAN+U was typically a third of HSE06's."]}, "run_times": {"this_property": ["Our DFT code, r²SCAN+U single point with density of states (24 atoms, 120 k-points, 560-point k-mesh for the density of states, spin-polarised): 2.1 min on 16 vCPUs (AMD EPYC)."]}}